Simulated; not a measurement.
{"formula": "ScWN3", "space_group": "R3c", "property": "point defect", "of": {"defect": "interstitial N"}, "method": {"name": "HSE06 supercell at one k-point, with the atoms held where r²SCAN left them after a search in PBEsol, and corrected for its size", "program": "VASP 6.6.1, with our DFT code for the band gap and the permittivities, and pydefect 0.10.1 for the correction"}, "notes": ["Charges from +5 to −3 were calculated, in a supercell of 80 atoms whose images lie 10.6 Å apart. There, at one mean-value k-point, away from Γ, VASP relaxed 31 defect structures with PBEsol, and then, with r²SCAN, the best at each charge that the defect held. A relaxation stops, often at its first step in the second functional, once it is predicted to gain under 4 meV more in the first or 8 meV in the second, and that gain is counted. One that runs out of steps may have up to 50 meV left. The size correction (after Kumagai and Oba) uses a static permittivity of 23 to 90 by axis.", "Only its likeliest places were calculated, so a lower one may have been missed. Only the nearest neighbours are listed, so longer bonds may be left out.", "The remaining notes are on the crystal's structure and ground state.", "The gap in r²SCAN is typically 20 to 30% too narrow, by our tests.", "With spin–orbit coupling a gap in r²SCAN is usually too narrow, so it needn't be nearer the real one than the gap without."], "caution": "Some of these results are doubtful; see the notes after them.", "values": {"host_band_gap_eV": 2.44, "stable_charges": [5, 1, -1], "transition_levels": [{"charges": "+5/+1", "above_valence_band_eV": 1.78, "below_conduction_band_eV": 0.66}, {"charges": "+1/-1", "above_valence_band_eV": 1.9, "below_conduction_band_eV": 0.54}]}, "structure": {"cell": {"a": 5.318, "c": 14.16}, "sites": [["Sc", "6a", 0, 0, 0], ["W", "6a", 0, 0, 0.2207], ["N", "18b", 0.0545, 0.3402, 0.2782]], "relaxed_in": "r²SCAN", "starting_structure": "a calculated one from the Alexandria database"}, "ground_state": {"method": "r²SCAN", "program": "our DFT code", "energy_above_hull_meV_per_atom": 49, "magnetic_order": "none"}, "notes_on_the_results": {"notes": ["VASP then ran HSE06 on seven of the defect's structures and on the perfect cell, with the atoms held. Those are the states that were stable in r²SCAN or might become so, and the hybrid hasn't tested any other charge. The valence-band top is the perfect cell's highest level, moved by r²SCAN's step from its k-point to the true top, and the gap of 2.4 eV is HSE06's by our DFT code. These values leave out spin–orbit coupling, which narrows the ground state's gap by 0.11 eV.", "As the Fermi level rises through the gap, the defect's charge goes from +5 to +1, then −1. (+5/+1) lies 1.78 eV above the valence-band top and 0.66 eV below the conduction-band bottom. It takes more than one electron at once (negative U), and there the charge +4 lies 0.41 eV higher, +3 lies 0.32 eV higher and +2 lies 0.42 eV higher. (+1/−1) lies 1.90 eV above the valence-band top and 0.54 eV below the conduction-band bottom. It takes more than one electron at once (negative U), and there the charge 0 lies 0.16 eV higher.", "Counting from the valence-band top, the study from r²SCAN's energies, in the same gap, has (+5/+1) at 1.67 eV; (+1/−1) at 1.75 eV.", "At a charge of −1, it has 1 N at 1.44 Å. At a charge of +1, it has 2 N at 1.47 Å. At a charge of +5, it has 3 N at 1.32 to 1.36 Å.", "At a charge of +5, HSE06 leaves a force of 1.3 eV/Å, net of any in the perfect cell, on an atom, so that state might gain up to some tenths of an eV by relaxing.", "At a charge of +5 the correction for the cell's size is 0.5 eV. It takes the charge as a point, and hasn't been tested here at so high a charge, so what rests on that state is less sure than usual.", "HSE06 often makes so wide a gap too narrow, by a few tenths of an eV or, in the widest, by over 2 eV, so levels may lie further from one edge or both than is given, and one just inside the true gap may be missed."], "on_the_method": {"known_error": "This sort of defect wasn't checked systematically, but donors' levels deeper than 0.1 eV were 0.3 eV from measured ones on average, and anion vacancies' 0.5 eV."}}, "run_times": {"this_property": ["Our DFT code, r²SCAN single point (10 atoms, 108 k-points): 9 s on 4 vCPUs (AMD EPYC).", "Our DFT code, HSE06 single point with band energies (10 atoms, 108 k-points, bands at 4 k-points): 41 s on 16 vCPUs (AMD EPYC).", "Our DFT code, r²SCAN single point with band energies (10 atoms, 196 k-points, bands at 4 k-points): 10 s on 4 vCPUs (AMD EPYC).", "Our DFT code, r²SCAN DFPT Γ-point phonons, permittivity and Born charges with their ground state (10 atoms, 5×5×5 k-mesh, further k-points of its own for the field's response): 23 s on 16 vCPUs (AMD EPYC).", "pydefect, finite-size charge corrections, 42 runs: 2 to 5 s each on 4 vCPUs, summing to 1.9 min.", "Its runs, timed or not, include those on the perfect crystal, and the semilocal search for the defect's structures."]}}